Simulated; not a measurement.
{"material": "amorphous Ta₂O₅", "defect": "interstitial O", "method": "These results are calculated by density functional theory, in the hybrid HSE06 unless a key names another functional. The film is modelled by 6 periodic cells, with no surface, which were chosen from 8 for a low energy and a wide gap. First the learned potential PET-MAD-S 1.6 quenched them from the melt at about 70 K/ps, with springs to keep hot anions from pairing. r²SCAN then aged each by keeping whichever of over 100 local disturbances lowered it, and r²SCAN+rVV10 relaxed it to zero stress. Plain r²SCAN then relaxed its atoms once more. Each site is a random hollow of a cell. The film only relaxes about the defect, and isn't melted or annealed with it. The search can move the defect by a bond or more, and to another place at each charge. Our plane-wave PAW DFT code relaxed each charge at fixed volume and spin, first in r²SCAN (500 eV) from distorted starts and from the neighbouring charges' structures, and then in HSE06 (450 eV) from the best of those, at Γ. Spin–orbit coupling and zero-point motion are left out. Charged cells have Kumagai and Oba's correction, and vertical levels that of Gake et al., both in our own code, with the film's dielectric constants from perturbation theory in r²SCAN, at Γ in one to three of its cells.", "known_error": "In our tests, mostly on vacancies, H and main-group guests in oxides and nitrides, a site's thermodynamic level in HSE06 moved by 0.05 eV in VASP at the same structures (root mean square), by 0.2 in a cell four times as large, and by 0.2 with 60% more starts, which moved a mean of six sites by 0.1. Most hardly moved, and a few by 1 eV or more. Those starts moved HSE06's vertical levels by 0.4 eV, and formation energies in both HSE06 and r²SCAN by 0.2, apart from two sites in Si₃N₄. Where we compared them, HSE06's gaps of such cells lay from about 1.5 eV under measured ones (SiO₂ and AlN) to about 1 over (Nb₂O₅), so whether a level near an edge is in a real film's gap isn't settled.", "check_against_measurements": "In HSE06, eleven vertical levels in amorphous oxides were 0.9 eV from measured absorption, photoemission and detrapping energies (root mean square), which misses our bar of 0.6, though an absorption also has the attraction that these leave out. The error in a change was 1.2 eV, against 2.1 for predicting none. HSE06's thermodynamic levels in two silicate glasses failed against redox potentials in melts: under 80% of pairs were in order, and changes were worse than predicting none. A melt compensates each charge and these cells don't, and the errors follow the defect's charge, by about 1 eV for each unit.", "definitions": "A level is the Fermi level at which two relaxed charges are equal in energy, whatever barrier lies between them. A vertical level keeps the atoms of its first charge, and has no attraction between electron and hole. Each method's edges are its own highest filled and lowest empty levels of the same cell with nothing added. They can be tail states, and they and the film's own traps can lie on the miscoordinated atoms that a fast quench leaves. U is the level at which a charge gains an electron less that at which it loses one. It is given only at sites where every carrier is on or beside the defect, so its mean needn't be the difference of the mean levels. A carrier counts as spread if under about half of it lies in a sphere of 15 atoms' volume. So small a cell can't hold a shallow, hydrogen-like state. A state with no unpaired electron is spin-restricted. Each method has its own state of each charge, which is the lowest that it found, except that one with a spread carrier has to be 0.7 eV lower to count, and one with a carrier trapped elsewhere 0.5 eV. Charges that weren't tried can be lower, as the film itself can trap further carriers. A bond is any contact within 0.45 Å of the covalent radii's sum that no third atom bridges at over 80°. Formation energies have the Fermi level at the method's own valence edge, and exchange atoms with O₂ molecules. They leave out what the glass itself gained, where undoing the defect shows a gain. An atom's spin or share is that in its Voronoi cell.", "charges_tried": ["+1", "0", "−1", "−2"], "site": "4 of 6", "place_angstrom": [4.95, 2.6, 0.16], "the_host_cells_atoms_by_number_of_bonds_in_r2scan": {"O": {"2": 60, "3": 15}, "Ta": {"4": 1, "5": 14, "6": 14, "7": 1}}, "structure_before_relaxing_made_from_the_r2scan_host": {"lattice_angstrom": [[11.385, -0.149, 0.019], [-0.15, 11.592, -0.033], [0.018, -0.032, 11.585]], "positions_angstrom": {"O1": [10.08, 2.67, 7.03], "O2": [6.6, 0.81, 3.03], "O3": [1.36, 6.99, 7.25], "O4": [3.78, 0.42, 7.86], "O5": [0.48, 7.33, 9.8], "O6": [8.26, 4.22, 11.68], "O7": [0.49, 2.14, 9.58], "O8": [6.89, 9.37, 9.47], "O9": [7.6, 3.61, 7.08], "O10": [2.51, 10.36, 0.51], "O11": [4.69, 9.65, 7.81], "O12": [7.02, 8.35, 1.96], "O13": [11.04, 9.82, 5.12], "O14": [7.84, -1.3, 3.63], "O15": [6.18, 9.3, 5.57], "O16": [6.3, 3.47, 1.63], "O17": [4.39, 12.11, 4.33], "O18": [3.3, 6.65, 11.03], "O19": [7.62, 5.57, 5.23], "O20": [2.9, 8.93, 9.8], "O21": [3.16, 3.26, 3.51], "O22": [10.96, 4.2, 2.57], "O23": [5.86, 11.61, 6.14], "O24": [5.0, 9.76, 3.15], "O25": [5.49, 5.91, 6.39], "O26": [0.71, 3.21, 4.6], "O27": [2.99, 5.38, 8.45], "O28": [10.39, 6.23, 0.28], "O29": [1.05, 8.03, 0.74], "O30": [7.23, 1.32, 10.94], "O31": [9.91, 0.61, 10.91], "O32": [1.83, 5.92, 3.08], "O33": [3.13, 7.97, 2.15], "O34": [2.7, 1.44, 5.53], "O35": [10.83, 11.57, 8.2], "O36": [8.93, 3.02, 9.53], "O37": [5.44, 6.15, 1.56], "O38": [9.92, 4.56, 5.12], "O39": [10.57, 9.06, 7.38], "O40": [4.81, 8.71, 12.05], "O41": [4.74, -0.13, -0.85], "O42": [8.76, 2.34, 4.22], "O43": [1.4, 4.73, 10.34], "O44": [5.26, 4.44, 10.68], "O45": [5.44, 7.28, 4.06], "O46": [7.19, 8.03, 7.38], "O47": [10.53, 6.99, 5.65], "O48": [8.61, 5.39, 2.57], "O49": [8.7, 2.24, 1.59], "O50": [7.46, 10.57, 0.38], "O51": [10.63, 3.26, 0.09], "O52": [1.69, 3.47, 1.33], "O53": [5.51, 6.9, 9.08], "O54": [4.97, 2.94, 6.67], "O55": [10.93, 4.89, 8.23], "O56": [8.29, 5.77, 8.56], "O57": [1.56, 8.15, 4.63], "O58": [6.59, 11.63, 8.61], "O59": [1.82, 9.71, 7.11], "O60": [1.99, 11.42, 9.68], "O61": [3.05, 2.33, 10.8], "O62": [9.18, 7.98, 10.01], "O63": [1.12, 0.97, 0.16], "O64": [9.67, 8.7, 1.1], "O65": [7.14, 6.5, 11.04], "O66": [0.72, 9.73, 2.76], "O67": [3.63, 1.03, 1.75], "O68": [6.24, 3.42, 4.28], "O69": [1.26, 0.86, 3.19], "O70": [10.63, 0.6, 5.22], "O71": [8.32, 10.63, 6.8], "O72": [10.82, 6.96, 3.08], "O73": [11.19, 9.85, 10.6], "O74": [8.25, 7.74, 4.51], "O75": [9.77, 11.05, 2.4], "Ta76": [10.14, 10.75, 6.67], "Ta77": [4.39, 1.2, 6.33], "Ta78": [9.17, 4.08, 8.09], "Ta79": [6.02, 10.81, 4.24], "Ta80": [3.07, 0.58, 0.01], "Ta81": [1.41, 4.15, 3.03], "Ta82": [7.3, 2.46, 2.95], "Ta83": [11.18, 10.98, 3.55], "Ta84": [1.27, 3.03, 11.06], "Ta85": [6.26, 4.25, 5.96], "Ta86": [4.24, 5.78, 9.75], "Ta87": [8.92, 2.14, 11.29], "Ta88": [6.42, 4.98, 0.48], "Ta89": [9.8, 4.78, 1.17], "Ta90": [3.02, 1.44, 3.56], "Ta91": [6.43, 11.18, 10.41], "Ta92": [1.08, 5.91, 8.8], "Ta93": [5.16, 7.96, 2.25], "Ta94": [10.33, 2.7, 5.2], "Ta95": [8.29, 9.75, 1.81], "Ta96": [1.19, 7.81, 2.8], "Ta97": [0.49, 8.29, 6.22], "Ta98": [10.72, 8.1, 11.14], "Ta99": [2.96, 10.22, 8.42], "Ta100": [6.54, 9.98, 7.49], "Ta101": [7.51, 7.32, 9.38], "Ta102": [2.94, 8.55, 11.71], "Ta103": [0.22, 0.26, 10.04], "Ta104": [6.63, 7.31, 5.51], "Ta105": [9.4, 6.22, 4.26], "O106": [4.95, 2.6, 0.16]}}, "gap_in_hse06_ev": 5.05, "gap_in_r2scan_ev": 3.94, "levels": [{"charges": "+1/0", "above_valence_edge_in_hse06_ev": 2.07, "below_conduction_edge_in_hse06_ev": 2.98, "above_valence_edge_in_r2scan_ev": 1.23}, {"charges": "0/−1", "above_valence_edge_in_hse06_ev": 2.58, "below_conduction_edge_in_hse06_ev": 2.47, "above_valence_edge_in_r2scan_ev": 1.65}, {"charges": "−1/−2", "above_valence_edge_in_hse06_ev": 1.57, "below_conduction_edge_in_hse06_ev": 3.48, "above_valence_edge_in_r2scan_ev": 0.88}, {"charges": "0/−2", "above_valence_edge_in_hse06_ev": 2.08, "below_conduction_edge_in_hse06_ev": 2.97, "above_valence_edge_in_r2scan_ev": 1.26}], "vertical_levels": [{"from_charge": "+1", "to_charge": "0", "above_valence_edge_in_hse06_ev": 3.99, "below_conduction_edge_in_hse06_ev": 1.06}, {"from_charge": "0", "to_charge": "+1", "above_valence_edge_in_hse06_ev": -0.14, "below_conduction_edge_in_hse06_ev": 5.2, "notes_on_hse06": ["Here it lies within the valence band."]}, {"from_charge": "−1", "to_charge": "−2", "above_valence_edge_in_hse06_ev": 4.08, "below_conduction_edge_in_hse06_ev": 0.97}], "u_by_charge_in_hse06_ev": {"0": 0.51, "−1": -1.01}, "states_in_hse06": [{"charge": "+1", "unpaired_electrons": 1, "carriers": "on or beside the defect", "lowest_of_the_charges_tried_at_fermi_levels": "below 2.07 eV", "formation_energy_in_hse06_ev": -1.03, "formation_energy_in_r2scan_ev": -0.39, "correction_included_in_hse06_ev": 0.14, "bonds_of_the_added_O": "O at 1.29, Ta at 2.24 Å", "O_atoms_that_moved_over_1.2_angstrom_and_may_have_moved_the_defect": 1, "new_bonds_between_anions": ["O61–O106 at 1.29 Å"], "atoms_with_most_spin": [{"atom": "O106", "spin": 0.52}, {"atom": "O61", "spin": 0.46, "from_the_added_atom_angstrom": 1.3, "bonds": "O at 1.29, Ta at 2.22, Ta at 2.71 Å"}], "other_minima": [{"uncorrected_energy_over_this_in_hse06_ev": 0.23, "unpaired_electrons": 1}], "unpaired_electrons_tried_in_either_method": [1, 3], "starts": {"HSE06": 2, "r²SCAN": 23}, "largest_force_ev_per_angstrom": 0.006, "relaxed_positions_of_atoms_that_moved_over_0.15_angstrom": {"O22": [11.02, 4.26, 2.44], "O26": [0.7, 3.17, 4.44], "O31": [10.05, 0.75, 10.93], "O43": [1.19, 4.89, 10.36], "O44": [5.4, 4.42, 10.76], "O52": [1.81, 3.56, 1.21], "O53": [5.5, 6.7, 9.14], "O61": [3.12, 3.19, 10.38], "O63": [1.36, 1.2, 0.05], "Ta80": [3.11, 0.39, 0.11], "Ta84": [1.01, 3.21, 11.07], "Ta86": [4.22, 5.59, 9.78], "Ta89": [9.79, 4.93, 1.18], "O106": [3.85, 2.19, -1.0]}}, {"charge": "0", "unpaired_electrons": 0, "carriers": "on or beside the defect", "lowest_of_the_charges_tried_at_fermi_levels": "above 2.07 eV and below 2.08 eV", "formation_energy_in_hse06_ev": 1.04, "formation_energy_in_r2scan_ev": 0.84, "bonds_of_the_added_O": "O at 1.43, Ta at 2.11, Ta at 2.14 Å", "O_atoms_that_moved_over_1.2_angstrom_and_may_have_moved_the_defect": 2, "new_bonds_between_anions": ["O61–O106 at 1.42 Å"], "other_minima": [{"uncorrected_energy_over_this_in_hse06_ev": 0.2, "unpaired_electrons": 0}, {"uncorrected_energy_over_this_in_hse06_ev": 0.39, "unpaired_electrons": 0}], "unpaired_electrons_tried_in_either_method": [0, 2], "starts": {"HSE06": 3, "r²SCAN": 28}, "largest_force_ev_per_angstrom": 0.017, "relaxed_positions_of_atoms_that_moved_over_0.15_angstrom": {"O5": [0.47, 7.48, 9.73], "O16": [6.4, 3.49, 1.74], "O43": [1.02, 4.9, 10.36], "O44": [5.41, 4.39, 10.88], "O52": [1.76, 3.63, 1.23], "O53": [5.49, 6.57, 9.19], "O55": [10.87, 5.02, 8.1], "O61": [3.12, 3.43, 9.98], "Ta80": [3.07, 0.44, 0.09], "Ta84": [1.34, 3.16, 10.98], "Ta86": [4.16, 5.49, 9.85], "Ta88": [6.52, 5.02, 0.61], "O106": [3.29, 2.45, -0.62]}}, {"charge": "−1", "unpaired_electrons": 1, "carriers": "on or beside the defect", "formation_energy_in_hse06_ev": 3.62, "formation_energy_in_r2scan_ev": 2.49, "correction_included_in_hse06_ev": 0.01, "bonds_of_the_added_O": "Ta at 1.99, Ta at 2.01 Å", "O_atoms_that_moved_over_1.2_angstrom_and_may_have_moved_the_defect": 1, "atoms_with_most_spin": [{"atom": "O106", "spin": 0.55}, {"atom": "O44", "spin": 0.49, "from_the_added_atom_angstrom": 2.0, "bonds": "Ta at 2.03, Ta at 2.03 Å"}], "unpaired_electrons_tried_in_either_method": [1], "starts": {"HSE06": 1, "r²SCAN": 23}, "largest_force_ev_per_angstrom": 0.017, "relaxed_positions_of_atoms_that_moved_over_0.15_angstrom": {"O3": [1.47, 7.03, 7.36], "O9": [7.74, 3.71, 7.09], "O18": [2.91, 6.72, 10.46], "O27": [3.02, 5.12, 8.42], "O34": [2.77, 1.58, 5.54], "O37": [5.66, 6.13, 1.7], "O40": [4.75, 8.39, 11.91], "O44": [5.73, 4.28, 10.12], "O55": [11.06, 4.98, 8.34], "Ta78": [9.31, 4.18, 8.14], "Ta86": [4.27, 5.62, 9.68], "Ta88": [6.27, 4.91, 0.4], "Ta92": [1.25, 5.97, 8.96], "Ta102": [2.89, 8.43, 11.6], "O106": [4.33, 4.88, -0.06]}}, {"charge": "−2", "unpaired_electrons": 0, "lowest_of_the_charges_tried_at_fermi_levels": "above 2.08 eV", "formation_energy_in_hse06_ev": 5.19, "formation_energy_in_r2scan_ev": 3.37, "correction_included_in_hse06_ev": 0.09, "bonds_of_the_added_O": "Ta at 1.92, Ta at 1.93 Å", "O_atoms_that_moved_over_1.2_angstrom_and_may_have_moved_the_defect": 1, "other_minima": [{"uncorrected_energy_over_this_in_hse06_ev": 0.36, "unpaired_electrons": 0}], "unpaired_electrons_tried_in_either_method": [0], "starts": {"HSE06": 2, "r²SCAN": 14}, "largest_force_ev_per_angstrom": 0.024, "relaxed_positions_of_atoms_that_moved_over_0.15_angstrom": {"O2": [6.45, 0.93, 3.25], "O11": [4.67, 9.56, 7.68], "O14": [7.74, -1.21, 3.51], "O17": [4.18, 11.9, 4.35], "O20": [2.77, 8.79, 9.78], "O30": [7.38, 1.37, 10.61], "O36": [9.04, 3.18, 9.56], "O41": [4.49, -0.66, -1.52], "O42": [8.84, 2.4, 4.08], "O49": [8.52, 2.02, 1.51], "O58": [6.42, 11.6, 8.6], "O67": [3.38, 0.97, 1.75], "O68": [6.36, 3.56, 4.28], "O69": [1.13, 0.9, 3.26], "Ta80": [3.39, 0.49, -0.19], "Ta91": [6.25, 11.3, 10.48], "O106": [5.28, 0.67, 0.2]}}]}